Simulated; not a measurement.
{"property": "how strain changes a point defect's energies", "host": "zinc-blende CdTe", "formula": "CdTe", "defect": "Na on a site of Cd paired with an interstitial H", "symbol": "Na_Cd–H_i", "method": "Plane-wave PAW DFT, in a supercell of 256 sites with one k-point away from Γ, Gaussian smearing of 0.01 eV and no symmetry, at 0 K and without vibrations, dispersion or spin–orbit coupling. Each charge starts from its own lowest site, structure and spin, which a search of many sites, rebonded shapes and random moves had found in r²SCAN and HSE06, without strain and with an older build. Other low shapes or spins were tried again here, and any that came lower was taken. HSE06 relaxed the atoms to 0.005 eV/Å without strain, and to 0.01 at each strain of the series. DD-r²SCAN and r²SCAN each moved the atoms again, without strain. Each method has its own lattice and elastic constants, and its cutoff's middle is 510 eV in HSE06, 570 eV in DD-r²SCAN and 570 eV in r²SCAN. DD-r²SCAN is a dielectric-dependent global hybrid on r²SCAN, whose 13.3% of exact exchange is the inverse of r²SCAN's optical permittivity. Each relaxed cell was searched for lower electronic states. A strained one starts from the unstrained structure and magnetic order, so another form may come lower under strain. Dipoles come from the stress less the perfect supercell's, averaged over the defect's own symmetry.", "known_error": "Against measurements, and as a share of their mean size, HSE06 missed the volumes of 12 dopants in Si, Ge, GaAs and diamond by 20% on average, the pressure shifts of 16 levels in Si, Ge, GaAs and InP by 19%, and the traceless dipoles of 6 defects in Si and diamond by 26%, with every clear sign right. Most of those levels' shifts are largely the band's own. No other host was checked, and so no oxide or nitride.", "definitions": "Strain and stress are positive in tension. The conventional cell's a lies along x and its b in the plane of x and y, and tensors are listed as xx, yy, zz, yz, xz and xy. The elastic dipole is minus the formation energy's slope in the strain, with the atoms' chemical potentials fixed. The relaxation volume is that energy's slope in the pressure, where 1 Å³ is 6.24 meV/GPa. It's the crystal's change of volume at a fixed number of sites. An atom's listed neighbours are only its nearest, and may leave out bonds that are over about a tenth longer. Under biaxial strain the crystal is a film on the named plane with a free face, and under uniaxial stress a bar along the named direction with free sides, both by linear elasticity. Slopes are for the printed orientation under each equivalent plane or direction. The series takes at each sign the one that lowers the energy most, as if the defect could turn.", "notes": [], "host_crystal": {"space_group": "F-43m", "a_b_c_Å": {"HSE06": [6.564, 6.564, 6.564], "DD-r²SCAN": [6.542, 6.542, 6.542], "r²SCAN": [6.557, 6.557, 6.557]}, "volume_per_atom_Å3": {"HSE06": 35.35, "DD-r²SCAN": 34.99, "r²SCAN": 35.25}, "bulk_modulus_GPa": {"HSE06": 40, "DD-r²SCAN": 42, "r²SCAN": 40}, "elastic_constants_in_HSE06_GPa": {"C11": 52, "C12": 33, "C44": 20}, "band_gap_eV": {"HSE06": 1.5, "DD-r²SCAN": 1.83, "r²SCAN": 1.17}, "gap_under_pressure_meV_per_GPa": {"HSE06": 86.0, "DD-r²SCAN": 83.1, "r²SCAN": 79.6}}, "states": [{"charge": 0, "net_spin_μB": 0, "structure_in_HSE06": {"point_group_within_0.04_Å": "3m", "in_words": "One Na lies between the sites, with 3 Te at 2.97 Å, 3 Cd at 3.31 Å and 1 H at 3.56 Å. One H lies between the sites, with 1 Te at 1.66 Å. A site of Cd, which in the perfect crystal has 4 neighbours at a mean 2.84 Å, is empty, with 3 Te at 2.87 Å and 1 Te at 3.12 Å from its middle.", "nearest_atoms_Å": ["Na -1.09 1.09 -1.09", "H 0.97 -0.96 0.96", "Te 1.92 -1.93 1.92", "Te -1.51 -1.82 -1.51", "Te 1.82 1.51 -1.51", "Te -1.52 1.51 1.82", "Cd -3.21 3.21 0.33", "Cd -3.21 -0.33 -3.20", "Cd 0.33 3.21 -3.21"]}, "Bader_charges_and_volumes_in_HSE06": "Na +0.83 e and 9.9 Å³; H -0.16 e and 10.8 Å³; the perfect host's Cd +0.63 e and 24.9 Å³; the perfect host's Te -0.63 e and 45.7 Å³", "elastic_dipole_eV": {"HSE06": [2.8, 2.8, 2.8, 1.3, -1.3, 1.3], "DD-r²SCAN": [2.2, 2.2, 2.2, 1.3, -1.3, 1.3], "r²SCAN": [1.9, 1.9, 1.9, 1.3, -1.3, 1.3]}, "relaxation_volume_Å3": {"HSE06": 11.5, "DD-r²SCAN": 8.6, "r²SCAN": 7.6}, "slopes_of_the_formation_energy": {"meV_per_%_of_biaxial_strain": {"(0 0 1), (0 1 0), (1 0 0)": {"HSE06": -20, "DD-r²SCAN": -15, "r²SCAN": -13}}, "meV_per_%_of_strain_under_uniaxial_stress": {"[1 1 0], [1 0 -1], [0 1 1]": {"HSE06": -23, "DD-r²SCAN": -21, "r²SCAN": -19}, "[1 -1 0], [0 1 -1], [1 0 1]": {"HSE06": 3, "DD-r²SCAN": 6, "r²SCAN": 7}}}}], "agreement_of_the_methods": "Each of the defect's volumes and slopes has 3 methods. Of the 3 that aren't close to zero, they agree on every sign, and their range is a median 34% of the largest size.", "series_in_HSE06": {"hydrostatic_pressure": {"volume_change_%": [-1.5, 0.0, 1.5], "pressure_GPa": [0.61, 0.0, -0.57], "band_gap_eV": [1.553, 1.501, 1.45], "charge_0": {"change_in_formation_energy_meV": [35, 0, -52], "mean_distance_from_Na_to_its_3_nearest_Te_Å": [2.977, 2.974, 2.957], "mean_distance_from_H_to_its_1_nearest_Te_Å": [1.66, 1.66, 1.659]}}, "biaxial_strain_on_(0 0 1)_unless_another_is_named": {"strain_%": [-2.0, -1.0, 0.0, 1.0, 2.0], "stress_GPa": [-0.88, -0.43, 0.0, 0.41, 0.79], "volume_change_per_unit_strain": 0.7, "band_gap_eV": [1.487, 1.497, 1.501, 1.428, 1.357], "charge_0": {"change_in_formation_energy_meV": [22, 16, 0, -25, -61], "mean_distance_from_Na_to_its_3_nearest_Te_Å": [2.973, 2.975, 2.974, 2.968, 2.955], "mean_distance_from_H_to_its_1_nearest_Te_Å": [1.66, 1.66, 1.66, 1.659, 1.659]}}, "uniaxial_stress_along_[1 1 0]_unless_another_is_named": {"strain_%": [-1.0, 0.0, 1.0], "stress_GPa": [-0.42, 0.0, 0.41], "volume_change_per_unit_strain": 0.35, "band_gap_eV": [1.472, 1.501, 1.465], "charge_0": {"direction": ["[1 -1 0]", null, "[1 1 0]"], "change_in_formation_energy_meV": [-5, 0, -25], "mean_distance_from_Na_to_its_3_nearest_Te_Å": [2.976, 2.974, 2.973], "mean_distance_from_H_to_its_1_nearest_Te_Å": [1.66, 1.66, 1.659]}}}, "run_times": ["r²SCAN relaxation and search for lower states of the perfect supercell, in the DFT code (256 atoms): 602 s on 32 vCPUs (AMD EPYC).", "r²SCAN relaxation, in the DFT code, 2 runs (257 atoms): 484 to 505 s each on 32 vCPUs (AMD EPYC 9755).", "HSE06 relaxation and search for lower states of the perfect supercell, in the DFT code (256 atoms): 231 s on one H200.", "HSE06 relaxation and search for lower states, in the DFT code (257 atoms): 262 s on one H100.", "HSE06 relaxations and searches for lower states under strain of the perfect supercell, in the DFT code, 4 runs (256 atoms): 427 to 849 s each on one H200.", "HSE06 relaxations and searches for lower states under strain, in the DFT code (257 atoms): 2,115 s on one H100.", "DD-r²SCAN relaxation and search for lower states of the perfect supercell, in the DFT code (256 atoms): 334 s on one H200.", "DD-r²SCAN relaxation and search for lower states, in the DFT code (257 atoms): 409 s on one H100.", "r²SCAN relaxation and search for lower states, in the DFT code (257 atoms): 1,557 s on 32 vCPUs (AMD EPYC 9755)."]}